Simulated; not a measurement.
{"formula": "Tl3Sc(BO3)2", "space_group": "P-3m1", "property": "effective masses", "method": {"name": "r²SCAN without spin–orbit coupling or phonons, as the bare bands' conductivity masses, averaged over each edge's carriers at 300 K", "program": "The DFT code and BoltzTraP2 26.3.1", "known_error": "Without spin–orbit coupling, masses in compounds of Tl, Pb, Bi, Po or At can be far off, and in our tests on two lead chalcogenides were about four times the measured ones or more."}, "notes": ["A carrier's mass is the harmonic mean over directions.", "The distance to the next band is the least at one k-point, among the states within 0.1 eV of the edge.", "Spin–orbit coupling on its heavy atoms can change the masses markedly.", "Values are capped at 50 mₑ. A heavier mass is only rough, and the interpolation's noise can make it far too light.", "Coordinates of k are in the reciprocal axes of the conventional cell.", "The remaining notes are on the crystal's structure and ground state.", "The gap in r²SCAN is typically 20 to 30% too narrow, by our tests.", "With spin–orbit coupling a gap in r²SCAN is usually too narrow, so it needn't be nearer the real one than the gap without."], "caution": "Some of these results are doubtful; see the notes after them.", "structure": {"cell": {"a": 5.307, "c": 7.316}, "sites": [["Tl", "1a", 0, 0, 0], ["Tl", "2d", "1/3", "2/3", 0.2143], ["Sc", "1b", 0, 0, 0.5], ["B", "2d", "1/3", "2/3", 0.6693], ["O", "6i", 0.1835, 0.8165, 0.6717]], "relaxed_in": "r²SCAN", "starting_structure": "a calculated one from the Alexandria database"}, "values": {"electron_mass_mₑ": 0.71, "electron_masses_by_direction_mₑ": {"in the ab plane": 0.76, "along c": 0.62}, "electron_density_of_states_mass_mₑ": 2.6, "effective_density_of_conduction_states_at_300_K_per_cm3": 1.1e+20, "conduction_bottom_at": "near k = (0.24, 0.24, 0.5)", "distance_to_the_next_conduction_band_eV": 0.21, "hole_mass_mₑ": 2.6, "hole_masses_by_direction_mₑ": {"in the ab plane": 1.7, "along c": "over 50"}, "hole_density_of_states_mass_mₑ": 4.5, "effective_density_of_valence_states_at_300_K_per_cm3": 2.4e+20, "valence_top_at": "Γ", "distance_to_the_next_valence_band_eV": 0.27}, "ground_state": {"method": "r²SCAN", "program": "dft", "energy_above_hull_meV_per_atom": 17, "magnetic_order": "none"}, "notes_on_the_results": {"notes": ["Holes, whose edge lies at Γ: 1.73 mₑ in the ab plane and over 2800 along c, with a harmonic mean of 2.59. Their density-of-states mass, with all bands and valleys, is 4.45 mₑ. At the edge's own wavevector, the next band lies 0.28 eV lower. Among the states within 0.1 eV of the edge, that vertical distance falls to about 0.27 eV.", "HSE06 puts the valence top at L, so the holes' masses may differ from these."]}, "run_times": {"this_property": ["r²SCAN single point with band energies (12 atoms, 72 k-points, bands at 50 k-points): 9 s on 4 vCPUs (Intel Xeon).", "r²SCAN single point with band energies, 4 runs (12 atoms, 72 k-points): from 8 s (bands at 244 k-points) to 15 s (bands at 320 k-points) on 16 vCPUs (Intel Xeon), summing to 45 s.", "BoltzTraP2, band interpolation and Boltzmann transport (12 atoms, 5 bands, 500 irreducible k-points): 9 s on 4 vCPUs (AMD EPYC).", "Together these used 13 vCPU-minutes."]}}